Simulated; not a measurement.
{"formula": "CdS", "space_group": "I4/m", "property": "band gap", "method": {"name": "HSE06, without phonons or spin–orbit coupling, but for the values that name the coupling", "program": "dft", "known_error": "In our tests on 150 semiconductors to which it gave 1 to 4 eV, HSE06 missed the measured gap by 0.3 eV on average, and was up to about 1 eV too narrow in ionic ones."}, "caution": "The crystal's structure or ground state is in some doubt; see the notes after the results.", "structure": {"cell": {"a": 10.696, "c": 4.172}, "sites": [["Cd", "8h", 0.1202, 0.2965, 0], ["S", "8h", 0.1102, 0.72, 0]], "relaxed_in": "r²SCAN+rVV10", "starting_structure": "a calculated one from the Alexandria database"}, "values": {"band_gap_eV": 2.32, "gap_type": "direct", "valence_top_at": "Γ", "conduction_bottom_at": "Γ", "least_direct_gap_eV": 2.32, "band_gap_with_spin_orbit_eV": 2.32}, "measured": ["Measured on CdS (phase not stated): band gap 2.42 eV (direct, bulk).", "Measured on CdS (P63mc): band gap 2.53 eV (298 K).", "Measured on CdS (hexagonal (greenockite)): band gap 2.42 eV (direct).", "Measured on CdS (P63mc): band gap 2.45 eV (298 K).", "Measured on CdS (P63mc): band gap 2.5 eV (298 K).", "Measured on CdS (P63mc): band gap 2.4 eV (bulk)."], "ground_state": {"method": "r²SCAN+rVV10", "program": "dft", "energy_above_hull_meV_per_atom": 136, "band_gap_eV": 1.69, "magnetic_order": "none"}, "notes_on_the_results": {"notes": ["Spin–orbit coupling doesn't change the gap in r²SCAN on this structure, and so is taken not to change HSE06's.", "The remaining notes are on the crystal's structure and ground state.", "The crystal lies 136 meV per atom above another structure of this formula, a measured one (COD 1011054) in space group P6_3mc."]}, "run_times": {"this_property": ["HSE06 single point with band energies (8 atoms, 81 k-points, bands at 2 k-points): 41 s on 16 vCPUs (Intel Xeon).", "r²SCAN single point, 2 runs (8 atoms): 5 s (48 k-points) and 8 s (160 k-points) on 4 vCPUs (AMD EPYC).", "r²SCAN single point with band energies, 2 runs (8 atoms, 48 k-points): 5 s (bands at 3 k-points) and 9 s (bands at 61 k-points) on 4 vCPUs (AMD EPYC).", "r²SCAN+SOC single point with band energies (8 atoms, 48 k-points, with a search for the band edges over many further k-points): 7 s on 16 vCPUs (AMD EPYC).", "Together these used 15 vCPU-minutes.", "Of these, the runs added for a study of the band edges with spin–orbit coupling (methods run: r²SCAN, r²SCAN+SOC) used 3.7 vCPU-minutes.", "A calculation may also rest on runs that weren't added for it."]}}